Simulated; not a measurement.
{"formula": "TiCu4Zn", "space_group": "Pmmm", "property": "relaxed structure and formation energy", "method": {"name": "r²SCAN", "program": "dft", "known_error": "On alloys and other crystals with few anions or none in our tests, it missed measured formation enthalpies by 0.05 eV per atom and volumes by 1.5% on average. Its competing phases and elements may have used any of our builds. Put on one zero, their energies agreed within 0.13 meV per atom in nine of ten, but about one magnetic run in fifty ended in another state."}, "notes": ["A learned potential took the relaxation's first steps, and DFT finished it. No distortion of lower symmetry was looked for, except any that an order of spins or orbitals brings, so the crystal may be unstable against one.", "The hull is built from a list of measured and predicted phases of these elements, in the same method. Most of those were relaxed by a learned potential and then loosely by DFT, which in a few left the potential's cell as it was.", "In our tests the cohesive energies of 22 transition metals missed by 0.4 eV per atom on average, and a compound carries its elements' errors in proportion.", "The states at the Fermi level are averaged over about 0.1 eV.", "A label such as Cu1 counts that element's sites, in the structure's order.", "The formation energy is relative to ω-Ti (lower in r²SCAN than its usual form), fcc Cu and hcp Zn.", "Our list of phases has no other structure of this formula, so none was compared."], "structure": {"cell": {"a": 2.61, "b": 3.614, "c": 8.019}, "sites": [["Ti", "1a", 0, 0, 0], ["Cu", "2q", 0, 0, 0.3346], ["Cu", "2t", 0.5, 0.5, 0.1777], ["Zn", "1h", 0.5, 0.5, 0.5]], "relaxed_in": "r²SCAN", "before_relaxation": {"source": "a calculated one from the Alexandria database", "space_group": "Pmmm", "cell": {"a": 2.627, "b": 3.671, "c": 8.137}, "sites": [["Ti", "1a", 0, 0, 0], ["Cu", "2q", 0, 0, 0.333], ["Cu", "2t", 0.5, 0.5, 0.1759], ["Zn", "1h", 0.5, 0.5, 0.5]]}}, "values": {"formation_energy_eV_per_atom": -0.068, "energy_above_hull_meV_per_atom": 59, "cohesive_energy_eV_per_atom": 3.69, "band_gap_eV": 0.0, "states_at_fermi_level_per_eV_per_atom": 0.47, "unenhanced_sommerfeld_coefficient_mJ_per_K2_per_mol_of_atoms": 1.1, "density_g_per_cm3": 8.07, "volume_Å3_per_atom": 12.6, "magnetic_order": "none", "dimensions_of_bonding": 3, "is_polar": false, "nearest_neighbours_Å": {"Cu–Cu": 2.56, "Cu–Zn": 2.58, "Ti–Ti": 2.61}, "neighbours": {"Ti": "2 Ti at 2.61 Å and 10 Cu (8 at 2.65 and 2 at 2.68 Å) [cuboctahedron]", "Cu1": "7 Cu (4 at 2.56, 2 at 2.61 and 1 at 2.65 Å), 4 Zn at 2.59 Å and 1 Ti at 2.68 Å [cuboctahedron]", "Cu2": "7 Cu (4 at 2.56, 2 at 2.61 and 1 at 2.85 Å), 1 Zn at 2.58 Å and 4 Ti at 2.65 Å [cuboctahedron]", "Zn": "10 Cu (2 at 2.58 and 8 at 2.59 Å) and 2 Zn at 2.61 Å [cuboctahedron]"}, "lowest_mixture_of_other_formulas": [{"formula": "TiCu2Zn", "space_group": "Fm-3m", "share_of_atoms": 0.667, "formation_energy_eV_per_atom": -0.19, "structure_is_from": "the Materials Project"}, {"formula": "Cu", "share_of_atoms": 0.333}], "energy_above_that_mixture_meV_per_atom": 59}, "notes_on_the_results": {"notes": ["No lower state came from starting with parallel or opposed spins."]}, "run_times": {"relaxation_and_ground_state": ["The learned potential PET-MAD, first guess at the structure, which DFT may not use (6 atoms): 12 s on 4 vCPUs (AMD EPYC).", "r²SCAN single point, 13 runs: from 9 s (6 atoms, 448 k-points, light settings) to 35 s (12 atoms, 224 k-points, spin-polarised, light settings) on 4 vCPUs (AMD EPYC), summing to 4.0 min.", "r²SCAN relaxation (6 atoms, 480 k-points, 5 steps): 17 s on 4 vCPUs (AMD EPYC).", "r²SCAN relaxation (6 atoms, 1,120 k-points, 5 steps): 11 s on 16 vCPUs (AMD EPYC).", "r²SCAN single point with band energies (6 atoms, 576 k-points, bands at 471 k-points): 7 s on 16 vCPUs (AMD EPYC).", "Together these used 23 vCPU-minutes."]}}